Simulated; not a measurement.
{"formula": "Mg5Si2O8F2", "space_group": "P2_1/c", "property": "lattice thermal conductivity", "of": {"temperature_K": 600}, "method": {"name": "the phonons' Boltzmann equation with three-phonon, four-phonon and isotope scattering, and wave-like tunnelling between branches, on forces from r²SCAN", "program": "The DFT code, phono3py 4.13 and FourPhonon 1.3, with our own scripts for the force constants", "known_error": "In our test of r²SCAN near 300 K on 44 crystals that are bonded in three dimensions, it lay typically 13% above single crystals' measured values and 50% above polycrystals', and one in ten was off by a factor of 2."}, "notes": ["The conductivity is a mean over directions, for the perfect lattice as it is at 0 K, whether or not that survives to this temperature.", "The force constants were fitted to the forces in 70 randomly displaced supercells, with Born charges found by perturbation theory with r²SCAN.", "The strongest bonds set the cubic forces' share, which says little of a loosely held atom.", "The carriers' medians are weighted by the heat that each mode carries, and that of the free path needn't be the product of the other two. These medians follow whichever modes still carry the heat, so more scattering can raise them.", "Branches are counted from the lowest at each wavevector.", "The phonons' mesh has 135 wavevectors, and a listed mode's share of the heat is that of all its equivalent wavevectors together. The modes nearest Γ also stand for the longer waves that the mesh misses, so their shares, and those of the lowest frequencies, depend on the mesh.", "Tunnelling between branches is in the conductivity, and is left out of the shares of the heat and of the medians.", "The grains' walls are taken to scatter every phonon. The values by axis within one grain have the bulk crystal's tunnelling.", "An element's sites are numbered in the order in which the structure lists them.", "Wavevectors q are in the reciprocal axes of the conventional cell.", "The remaining notes are on the crystal's structure and ground state.", "The gap in r²SCAN is typically 20 to 30% too narrow, by our tests."], "values": {"conductivity_W_per_m_K": 4.7, "conductivity_by_axis_W_per_m_K": {"a": 4.3, "b": 5.7, "c": 4.0}, "principal_conductivities_W_per_m_K": [4.0, 4.5, 5.7], "isotopically_pure_conductivity_W_per_m_K": 4.8, "conductivity_in_100_nm_grains_W_per_m_K": 4.0, "conductivity_by_axis_within_one_100_nm_grain_W_per_m_K": {"a": 3.6, "b": 4.7, "c": 3.5}, "frequency_below_which_heat_is_carried_in_100_nm_grains_cm-1": {"50%": 113, "90%": 278}, "percent_of_heat_by_the_lowest_three_branches_in_100_nm_grains": 62, "lattice_thermal_diffusivity_mm2_per_s": 1.3, "isochoric_heat_capacity_MJ_per_m3_K": 3.54, "heat_carriers": {"median_free_path_nm": 15, "median_speed_km_per_s": 4.5, "median_lifetime_ps": 3.1, "percent_of_heat_capacity_that_carries_half_the_heat": 0.66}, "frequency_below_which_heat_is_carried_cm-1": {"50%": 97, "90%": 239}, "percent_of_heat_by_frequency_cm-1": {"0 to 100": 51, "100 to 150": 24, "150 to 200": 11, "200 to 250": 4, "250 to 300": 2, "300 to 350": 1, "350 to 400": 1, "over 400": 5}, "percent_of_heat_by_branch": {"1": 19, "2": 27, "3": 22, "4": 5, "5": 4, "6": 3, "7 to 102": 20}, "modes_that_carry_the_most_heat": [{"branch": 3, "at": "q = (0, 1/9, 0)", "equivalent_wavevectors": 2, "frequency_cm-1": 74, "speed_km_per_s": 9.2, "lifetime_ps": 10, "percent_of_heat": 5.7}, {"branch": 2, "at": "q = (1/5, 1/9, 0)", "equivalent_wavevectors": 4, "frequency_cm-1": 62, "speed_km_per_s": 5.0, "lifetime_ps": 16, "percent_of_heat": 5.4}, {"branch": 2, "at": "q = (0, 1/9, 1/3)", "equivalent_wavevectors": 4, "frequency_cm-1": 71, "speed_km_per_s": 4.9, "lifetime_ps": 8.8, "percent_of_heat": 3.3}, {"branch": 3, "at": "q = (1/5, 0, 0)", "equivalent_wavevectors": 2, "frequency_cm-1": 74, "speed_km_per_s": 8.0, "lifetime_ps": 6.1, "percent_of_heat": 3.1}, {"branch": 2, "at": "q = (1/5, 1/9, −1/3)", "equivalent_wavevectors": 4, "frequency_cm-1": 74, "speed_km_per_s": 4.8, "lifetime_ps": 8.0, "percent_of_heat": 2.9}, {"branch": 3, "at": "q = (1/5, 1/9, 0)", "equivalent_wavevectors": 4, "frequency_cm-1": 102, "speed_km_per_s": 8.1, "lifetime_ps": 2.7, "percent_of_heat": 2.3}, {"branch": 3, "at": "q = (0, 0, 1/3)", "equivalent_wavevectors": 2, "frequency_cm-1": 91, "speed_km_per_s": 7.5, "lifetime_ps": 3.8, "percent_of_heat": 2.2}, {"branch": 3, "at": "q = (1/5, 0, −1/3)", "equivalent_wavevectors": 2, "frequency_cm-1": 96, "speed_km_per_s": 7.5, "lifetime_ps": 3.8, "percent_of_heat": 2.1}], "heat_capacity_weighted_anharmonic_linewidth_percent_of_frequency": 3.0, "cubic_forces_at_classical_thermal_displacements_percent_of_harmonic": 20, "four_phonon_percent_of_heat_carrying_phonons_scattering": 8, "tunnelling_percent_of_conductivity": 21}, "structure": {"cell": {"a": 7.784, "b": 4.726, "c": 10.232, "beta": 109.22}, "sites": [["Mg", "2a", 0, 0, 0], ["Mg", "4e", 0.1983, 0.0077, 0.3282], ["Mg", "4e", 0.4202, 0.0077, 0.1128], ["Si", "4e", 0.2041, 0.5768, 0.1443], ["O", "4e", 0.026, 0.725, 0.1678], ["O", "4e", 0.2066, 0.2353, 0.1453], ["O", "4e", 0.2079, 0.7218, 0.9991], ["O", "4e", 0.3762, 0.731, 0.2604], ["F", "4e", 0.3944, 0.2235, 0.9399]], "relaxed_in": "r²SCAN", "starting_structure": "a measured one from the Crystallography Open Database"}, "ground_state": {"method": "r²SCAN", "program": "dft", "energy_above_hull_meV_per_atom": 0, "magnetic_order": "none"}, "notes_on_the_results": {"notes": ["The direction of the lowest principal value lies 20° from c.", "The conductivity would be 7% higher without four-phonon scattering, and unchanged in the relaxation-time approximation.", "Our own correction for the longest sound waves, which phono3py's mesh samples poorly, gives 14% of the conductivity.", "Tunnelling isn't calculated again for the mean values without four-phonon scattering, with one isotope of each element and in grains, but is held at 0.98 W/(m K).", "By the fitted force constants, the lowest optical mode at Γ is 153 cm⁻¹, moving the atoms mostly along a, with 39% of its kinetic energy on Mg (16% on Mg1 and 12% on Mg3), 28% on F and 24% on O (12% on O3); and the lowest mode of the waves that double the cell, at q = (0, 0, 1/2), is 80 cm⁻¹, with 38% of its kinetic energy on Mg (17% on Mg3 and 15% on Mg2), 35% on O, 16% on Si and 10% on F.", "A separate calculation of its harmonic spectrum, by frozen waves, found no imaginary mode at its own wavevectors."]}, "run_times": {"this_property": ["Drawing of randomly displaced supercells: 4 s on 4 vCPUs (AMD EPYC).", "r²SCAN single point, 74 runs: from 9 s (102 atoms, 4 k-points) to 1.7 min (170 atoms, 4 k-points) on 16 vCPUs, summing to 27 min.", "r²SCAN DFPT permittivity and Born charges with their ground state (34 atoms, 32 k-points, further k-points of its own for the field's response): 28 s on 16 vCPUs (AMD EPYC).", "phono3py and FourPhonon, phonon Boltzmann transport with three-phonon scattering and randomly sampled four-phonon processes, after a fit of force constants to given forces (34 atoms, 135 three-phonon q-points): 14 min on 16 vCPUs (Intel Xeon).", "Together these used 11 vCPU-hours."]}}